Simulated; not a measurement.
{"material": "amorphous Sn₅₈In₄₂ oxide", "family": "amorphous oxide semiconductors", "design": {"base": "In", "second": "Sn", "second_percent": 58, "third": null, "third_percent": 0, "fourth": null, "fourth_percent": 0}, "nominal_atomic_percent": {"In": 15.05, "O": 64.16, "Sn": 20.79}, "method": "One cell of this glass, which learned potentials quenched from the melt and DFT then relaxed. One cell's values scatter about the glass's. Springs kept the hot anions from pairing. So fast a quench leaves more disorder than a real glass has, and the composition may really crystallise or unmix. VASP then calculated the cells in r²SCAN+rVV10 at one k-point, without spin. A cell counts as relaxed if no force is over 0.15 eV/Å. A learned potential proposes how the ions follow a strain or a field, and directions in which it slides are pinned. That can leave one cell's modulus a fifth too high. The moduli are Voigt's averages, an upper bound. Neighbours are counted within 1.32 times the cation's usual distance to its three nearest anions, and their means are over the cations. The mean bond length averages each kind of bond's median. The formation energy is from the elements' crystals and molecules, whose runs had their own cutoff and k-meshes, with no correction. The electrons' responses are plain r²SCAN's. ε∞ is from our DFT code, by perturbation theory on a 3×3×3 mesh, with the cells as VASP had relaxed them. The ions' part of κ is VASP's, with Born charges from a finite field at one k-point. The spectrum is VASP's, of independent electrons on a 3×3×3 mesh, with the empty bands raised by HSE06's shift. Tauc's line is fitted where α is 30,000 to 200,000 per cm, and no gap is given where it ends well below the cells' lowest transitions. The index is at 633 nm, from our DFT code's ε∞, with that spectrum's dispersion.", "check_against_measurements": {"summary": "Against measurements on dense films and bulk glasses of oxides and oxynitrides, this method's mean error, and its root-mean-square error in a change, were: density 1% low and 5% (45 cases); Young's modulus 18% low and 21% (29 cases); index 1% high and 3% (34 cases); dielectric constant κ 3% low and 37% (76 cases); Tauc gap 13% low and 23% (31 cases, and 1 with no value). Over amorphous materials of all sorts, they were 1% high and 2% for 50 bond lengths, and 1% high and 13% for 53 coordination numbers. No formation energy or thermal conductivity was compared. Those cases had ε∞ from VASP's finite field at one k-point, so the index and κ with our DFT code's ε∞ haven't been compared with measurements.", "properties": {"density": {"bar": "met", "least_change_taken_as_resolved": "12%"}, "Young's modulus": {"bar": "missed, with an error in a change of 21% (23% among films), against a bar of 11% and 64% for predicting no change", "least_change_taken_as_resolved": "26%"}, "refractive index": {"bar": "missed, with an error in a change of 4.1% among films, against a bar of 3.5% and 19% for predicting no change", "least_change_taken_as_resolved": "7%"}, "dielectric constant κ": {"bar": "missed, with an error in a change of 37% (45% among films), against a bar of 15% and 90% for predicting no change", "least_change_taken_as_resolved": "57%"}, "mean bond length": {"bar": "missed, with an error in a change of 2.7% among films, against a bar of 2% and 22% for predicting no change", "least_change_taken_as_resolved": "4%"}, "mean coordination number": {"bar": "missed, with an error in a change of 13% (15% among films), against a bar of 10% and 69% for predicting no change", "least_change_taken_as_resolved": "17%"}}}, "atoms_in_the_cell": {"In": 14, "O": 63, "Sn": 21}, "density_g_per_cm3": 6.742, "youngs_modulus_gpa": 119.228, "mean_coordination": 5.8, "mean_bond_length_angstrom": 2.105, "formation_energy_ev_per_atom": -1.768, "static_dielectric_constant": 15.114, "refractive_index": 2.162, "bulk_modulus_gpa": 114.817, "shear_modulus_gpa": 44.926, "electronic_dielectric_constant": 4.396, "hse06_gap_between_levels_at_gamma_ev": 2.095, "failures": [], "structure_from_the_learned_potential": {"cubic_cell_side_angstrom": 10.808, "positions_angstrom": {"In": [[3.88, 2.945, 10.391], [2.194, 1.734, 2.956], [10.506, 6.148, 0.997], [3.594, 10.465, 0.916], [2.94, 6.24, 1.18], [4.12, 1.988, 5.608], [9.346, 1.818, 8.19], [9.459, 4.996, 5.216], [0.173, 10.018, 1.257], [0.174, 5.516, 8.89], [6.636, 9.616, 3.154], [1.896, 0.663, 9.036], [7.804, 4.398, 0.085], [5.425, 6.9, 9.858]], "O": [[0.881, 7.593, 8.086], [0.646, 4.189, 5.158], [3.833, 7.922, 0.031], [2.257, 6.395, 5.723], [2.911, 0.557, 4.621], [8.808, 8.986, 8.043], [4.621, 0.463, 6.958], [8.832, 3.279, 3.995], [5.567, 2.788, 9.104], [5.471, 2.077, 3.974], [6.53, 2.933, 1.103], [7.679, 0.513, 8.021], [3.805, 7.495, 8.133], [8.174, 1.066, 5.228], [3.997, 4.461, 0.996], [7.069, 9.219, 5.208], [9.981, 10.203, 3.188], [2.493, 9.733, 8.006], [10.39, 4.34, 10.6], [1.143, 1.206, 1.255], [7.545, 5.139, 8.925], [10.36, 3.529, 7.686], [3.289, 3.699, 6.427], [10.715, 1.051, 9.537], [7.97, 8.215, 2.332], [8.714, 5.374, 1.743], [10.244, 0.294, 6.765], [2.91, 6.992, 3.146], [8.447, 2.517, 10.017], [9.659, 6.74, 9.865], [10.748, 7.995, 1.892], [0.444, 1.543, 4.239], [7.783, 4.286, 6.264], [7.26, 7.819, 9.951], [5.248, 5.517, 6.073], [9.773, 8.742, 5.488], [2.14, 9.929, 2.42], [4.725, 5.182, 8.758], [4.687, 9.757, 2.596], [1.702, 9.788, 10.539], [6.243, 5.852, 0.718], [0.028, 6.628, 4.346], [1.916, 4.94, 8.08], [8.121, 6.531, 4.405], [5.718, 7.39, 3.484], [1.845, 1.472, 6.995], [1.926, 2.727, 9.78], [7.528, 0.63, 2.636], [1.629, 9.09, 5.239], [6.745, 7.231, 7.28], [5.718, 9.587, 8.575], [8.991, 10.406, 0.243], [5.933, 2.649, 6.537], [4.427, 8.489, 5.435], [6.472, 0.221, 10.524], [3.87, 1.794, 1.58], [1.248, 5.126, 2.077], [3.889, 0.721, 9.871], [9.521, 2.09, 1.616], [1.521, 6.573, 10.486], [3.102, 3.622, 3.616], [9.829, 6.242, 6.989], [6.269, 4.55, 3.462]], "Sn": [[2.229, 8.175, 9.433], [7.053, 2.986, 4.857], [7.081, 6.26, 2.507], [6.312, 7.193, 5.372], [9.592, 8.17, 3.536], [0.523, 7.544, 6.162], [7.8, 1.34, 0.769], [7.756, 9.693, 9.636], [1.358, 3.412, 6.882], [0.137, 2.493, 0.114], [1.851, 5.34, 3.965], [4.973, 3.361, 2.442], [3.223, 8.91, 3.782], [9.341, 1.324, 3.53], [6.232, 4.302, 7.646], [8.475, 10.143, 6.345], [5.641, 0.851, 8.675], [8.388, 6.973, 8.355], [3.535, 5.688, 7.131], [4.28, 9.306, 7.222], [1.085, 0.199, 5.594]]}}, "structure_relaxed_by_dft": {"cubic_cell_side_angstrom": 10.796, "positions_angstrom": {"In": [[3.874, 2.942, 10.378], [2.207, 1.712, 2.946], [10.495, 6.136, 0.994], [3.618, 10.412, 0.888], [2.951, 6.245, 1.181], [4.114, 1.974, 5.596], [9.311, 1.855, 8.164], [9.444, 4.982, 5.217], [0.178, 10.008, 1.248], [0.173, 5.5, 8.874], [6.631, 9.64, 3.177], [1.876, 0.661, 9.018], [7.771, 4.4, 0.087], [5.412, 6.913, 9.843]], "O": [[0.866, 7.589, 8.077], [0.647, 4.177, 5.152], [3.83, 7.972, 0.038], [2.254, 6.383, 5.72], [2.919, 0.516, 4.609], [8.803, 8.977, 8.041], [4.629, 0.455, 6.942], [8.829, 3.276, 3.987], [5.567, 2.783, 9.096], [5.472, 2.043, 3.962], [6.511, 2.93, 1.107], [7.661, 0.517, 8.012], [3.797, 7.486, 8.133], [8.167, 1.06, 5.217], [3.98, 4.453, 1.002], [7.043, 9.216, 5.228], [9.994, 10.199, 3.194], [2.479, 9.725, 7.967], [10.378, 4.338, 10.586], [1.143, 1.211, 1.251], [7.537, 5.137, 8.915], [10.36, 3.549, 7.681], [3.298, 3.695, 6.413], [10.684, 1.078, 9.509], [7.949, 8.217, 2.357], [8.694, 5.371, 1.739], [10.233, 0.305, 6.761], [2.895, 6.993, 3.143], [8.408, 2.525, 9.993], [9.65, 6.732, 9.858], [10.73, 7.988, 1.878], [0.46, 1.543, 4.236], [7.804, 4.227, 6.292], [7.255, 7.813, 9.955], [5.256, 5.51, 6.074], [9.753, 8.738, 5.481], [2.143, 9.912, 2.391], [4.724, 5.173, 8.757], [4.693, 9.732, 2.584], [1.677, 9.786, 10.502], [6.215, 5.861, 0.725], [0.026, 6.619, 4.33], [1.923, 4.937, 8.075], [8.1, 6.51, 4.418], [5.689, 7.363, 3.487], [1.85, 1.469, 6.977], [1.923, 2.728, 9.755], [7.538, 0.639, 2.633], [1.617, 9.066, 5.224], [6.728, 7.229, 7.286], [5.71, 9.564, 8.578], [8.986, 10.395, 0.244], [5.917, 2.638, 6.532], [4.416, 8.474, 5.428], [6.456, 0.214, 10.526], [3.876, 1.773, 1.568], [1.246, 5.111, 2.074], [3.88, 0.711, 9.843], [9.514, 2.096, 1.603], [1.537, 6.569, 10.472], [3.104, 3.608, 3.617], [9.812, 6.24, 6.976], [6.263, 4.53, 3.47]], "Sn": [[2.216, 8.174, 9.413], [7.05, 2.959, 4.856], [7.064, 6.253, 2.514], [6.303, 7.185, 5.369], [9.588, 8.169, 3.526], [0.518, 7.532, 6.15], [7.788, 1.346, 0.765], [7.752, 9.685, 9.631], [1.368, 3.409, 6.874], [0.145, 2.499, 0.115], [1.848, 5.333, 3.959], [4.962, 3.35, 2.448], [3.216, 8.913, 3.777], [9.349, 1.335, 3.518], [6.228, 4.289, 7.642], [8.466, 10.135, 6.349], [5.632, 0.847, 8.666], [8.378, 6.966, 8.351], [3.538, 5.676, 7.125], [4.28, 9.293, 7.213], [1.084, 0.188, 5.588]]}}, "run_times": ["melt and quench on the learned potential PET-MAD-S 1.6, 2 runs (98 atoms): 6,487 to 17,999 s each on 4 vCPUs (AMD EPYC).", "melt and quench on the learned potential PET-MAD-S 1.6, 2 runs (103 atoms): 4,149 to 4,386 s each on 16 vCPUs (AMD EPYC, Intel Xeon).", "r²SCAN response to a field in our DFT code, 4 runs (98 to 103 atoms): 29 to 40 s each on one H100."]}